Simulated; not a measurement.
{"material": "amorphous SiO₂/largely crystalline HfO₂ with an oxide layer of 75% Zr and 25% Pb", "family": "dipole layers between amorphous silica and largely crystalline hafnia", "design": {"dopant": "Zr", "codopant": "Pb", "share": 25}, "added_cations_1e14_per_cm2": {"Pb": 1.81, "Zr": 5.44}, "method": "Learned potentials made this structure. NEP89 quenched the two films, and PET-MAD relaxed them, and then, with every mass set to 25 u, melted the middle of the stack at 5000 K, held it at 3200 K for 4.5 ps, cooled it to 1400 K in 9 ps and then to 100 K, and relaxed it. r²SCAN at 500 eV (PAW, Γ point, dipole correction) then relaxed it for up to 12 steps, towards 0.12 eV/Å. Atoms tagged 0 stayed where the potentials put them, and those tagged 2 moved as one body. The undoped stacks' and crystalline oxides' values were calculated beforehand in the DFT code, with the same PAW files. A threshold shift is the vacuum step of a blank, which is the same stack with a layer of HfO₂, less this stack's.", "check_against_measurements": "This method missed its check: for six elements, differences between mean shifts were 0.32 V off, where 0.25 was allowed and predicting no change gives 0.44. That supports a large change's direction, and not its size. The other quantities are unchecked. No measured shift was compared for Pb. No measured shift was compared for Zr.", "limits": "There is no silicon channel, gate metal or fixed charge, and the layer was put at the interface by hand. The potentials have no explicit long-range electrostatics. PET-MAD's energies favour large dipoles more than r²SCAN's do, so it probably exaggerates differences between layers. The slab's free faces can set its gap. The melt's height is fixed by an assumed volume for each oxide, which the added thickness mostly repeats.", "note": "This is one small glass. Its step scatters from glass to glass by 0.6 to 1.2 V, depending on the layer, so only the mean of many is a prediction. A state's shares are as the DFT code divides it among the atoms, and another division would give other shares.", "zero_of_the_shifts": "The blank only adds HfO₂ to HfO₂, which should shift nothing, yet its vacuum step lies 0.26 ± 0.05 V from that of the stack with no layer, for an unknown cause. So the zero of these shifts is unsure by about that much, and those from the blank were mostly more negative than the measured ones. This layer's mean shift is negative from the blank and positive from the stack with no layer, so the calculation doesn't show which way it moves a threshold.", "threshold_shift_of_all_cells_V": {"mean": -0.246, "standard_error": 0.059, "cells": 128, "mean_from_the_stack_with_no_layer": 0.019}, "r2SCAN": {"vacuum_step_hafnia_less_silica_eV": -2.078, "slab_gap_eV": 3.425, "highest_filled_state_shares": {"O": 0.72, "Si": 0.01, "Hf": 0.04, "Zr": 0.01, "Pb": 0.22}, "lowest_empty_state_shares": {"O": 0.4, "Si": 0.0, "Hf": 0.53, "Zr": 0.07, "Pb": 0.0}, "threshold_shift_V": 0.789, "largest_force_left_eV_per_angstrom": 0.072, "dopants": {"Pb": {"effective_coordination_number": 3.83, "oxygen_bond_angstrom": 2.409, "share_of_its_oxygens_on_Si": 0.33, "share_of_its_oxygens_on_Hf": 0.67}, "Zr": {"effective_coordination_number": 4.73, "oxygen_bond_angstrom": 2.045, "share_of_its_oxygens_on_Si": 0.36, "share_of_its_oxygens_on_Hf": 0.64}}, "Si_O_Si_bridges": 42, "oxygens_on_one_Si": 12, "O_O_bonds": 0}, "structure_from_the_learned_potentials": {"cell_angstrom": [10.5, 10.5, 29.0], "elements": "O O O Si O Si Si Si Si O O O Si O O Si O O Si O Si O O Si O Si O Si O Si O O O O O Si O O Si O Si O O O O O O Si O O O O O O O Si O Si Si Si Si O Si O O O O O Si O O O O Hf O Hf Hf O O O O O O O O O Hf Hf O O O Hf O Hf O O O O Hf O Hf O O O Hf O Hf Hf O O O O Hf Hf Hf O Hf Hf O Hf O O O Hf Hf Hf O O O Hf O Hf O O O O O O O O Hf O O O O O Zr O Pb Zr O O Zr Pb O Zr Zr O O O O O O O O Zr", "tags": "1010011110010111110000110000100011111101010100100001000111101011010101002212212212222111212111222221221121112122122111121111221212211121211112221111111111111111111111", "positions_angstrom": [[2.75, 4.812, 10.256], [8.64, 5.703, 7.42], [2.464, 9.86, 8.902], [5.654, 4.928, 6.61], [6.681, 10.021, 8.72], [5.973, 0.933, 9.043], [3.943, 6.417, 16.305], [4.135, 5.982, 13.529], [1.561, 4.794, 9.196], [6.353, 4.644, 8.057], [8.553, 8.902, 7.302], [0.214, 9.979, 11.371], [1.719, 0.686, 8.401], [7.389, 0.288, 12.251], [6.302, 6.763, 11.161], [1.475, 8.976, 11.549], [4.661, 0.627, 10.002], [9.295, 1.76, 11.101], [2.967, 1.622, 5.832], [2.766, 3.223, 5.521], [8.082, 9.222, 8.799], [2.188, 3.916, 7.89], [7.966, 8.196, 9.996], [10.154, 0.608, 10.353], [8.873, 7.211, 5.273], [7.969, 4.474, 8.267], [9.904, 9.843, 5.261], [2.728, 4.519, 6.475], [9.186, 6.446, 11.15], [0.227, 0.651, 5.802], [0.451, 7.987, 6.643], [4.494, 1.259, 5.339], [9.093, 4.365, 12.478], [9.193, 10.332, 9.318], [8.326, 4.404, 9.82], [2.813, 8.328, 9.219], [0.976, 1.357, 9.683], [5.271, 9.144, 11.762], [8.563, 2.838, 5.879], [1.632, 2.337, 12.892], [8.208, 5.837, 5.85], [6.92, 1.828, 10.018], [2.876, 1.287, 7.426], [7.138, 2.679, 12.607], [8.455, 3.114, 7.493], [5.592, 3.574, 5.745], [5.667, 6.15, 13.937], [9.53, 8.482, 6.089], [0.432, 0.506, 7.418], [6.58, 5.996, 5.802], [1.726, 0.815, 5.14], [1.68, 7.93, 10.32], [4.114, 5.325, 6.736], [0.811, 6.047, 8.429], [7.326, 1.817, 5.464], [7.829, 7.339, 11.367], [4.62, 0.978, 12.705], [4.34, 10.46, 11.468], [4.938, 7.638, 11.232], [1.43, 6.865, 7.177], [7.705, 1.676, 11.445], [1.761, 5.754, 6.026], [9.379, 4.846, 10.975], [0.373, 4.392, 10.398], [8.563, 4.352, 5.194], [3.865, 6.95, 12.237], [5.712, 1.647, 7.578], [4.266, 7.926, 9.785], [5.797, 2.002, 6.007], [7.892, 7.793, 12.938], [2.737, 7.598, 7.807], [9.898, 2.016, 5.498], [8.266, 3.1, 22.047], [9.74, 10.098, 23.431], [1.78, 1.74, 15.769], [9.742, 3.099, 23.431], [1.902, 8.348, 22.328], [8.278, 0.34, 17.651], [0.536, 4.847, 23.799], [3.016, 6.598, 22.044], [6.658, 2.598, 15.104], [5.736, 6.6, 21.85], [8.594, 1.35, 23.86], [3.343, 4.849, 23.858], [8.264, 6.602, 22.047], [7.826, 5.566, 15.391], [5.501, 3.391, 19.732], [2.683, 1.41, 17.576], [0.535, 8.349, 23.802], [1.396, 10.359, 17.945], [5.735, 10.099, 21.85], [5.319, 9.716, 19.766], [6.215, 9.335, 18.023], [8.177, 8.741, 17.914], [0.489, 3.098, 21.843], [5.784, 1.348, 23.806], [3.018, 3.099, 22.043], [8.595, 8.351, 23.86], [4.489, 3.098, 23.434], [6.672, 1.473, 20.053], [7.153, 1.35, 22.335], [3.342, 1.35, 23.857], [9.801, 4.105, 15.685], [1.847, 8.306, 20.087], [7.154, 4.85, 22.333], [1.813, 1.376, 20.195], [6.255, 6.571, 19.69], [0.589, 10.213, 19.756], [0.486, 10.098, 21.844], [1.777, 4.907, 20.165], [0.487, 6.599, 21.845], [8.596, 4.851, 23.859], [0.694, 2.95, 14.602], [7.151, 8.35, 22.337], [1.905, 4.847, 22.328], [9.422, 3.78, 18.584], [2.885, 6.564, 19.612], [9.066, 5.331, 17.139], [7.665, 6.616, 18.235], [4.486, 10.098, 23.434], [10.042, 8.842, 18.658], [0.456, 8.796, 15.511], [0.019, 6.59, 17.194], [1.16, 8.363, 17.202], [1.904, 1.349, 22.327], [9.74, 6.599, 23.431], [9.82, 1.366, 19.781], [5.784, 4.848, 23.804], [1.589, 2.979, 18.035], [4.487, 6.597, 23.434], [5.739, 3.098, 21.849], [8.236, 3.692, 14.163], [2.839, 6.799, 17.548], [6.714, 3.298, 18.001], [3.342, 8.349, 23.856], [7.062, 8.427, 20.208], [0.535, 1.35, 23.799], [4.037, 10.492, 18.517], [5.197, 7.477, 16.32], [4.237, 2.684, 18.363], [0.623, 3.172, 19.647], [3.014, 10.099, 22.044], [8.264, 10.1, 22.047], [5.783, 8.349, 23.809], [8.213, 8.25, 16.075], [3.81, 4.465, 13.118], [6.277, 0.924, 13.765], [4.466, 1.247, 16.156], [10.446, 6.91, 14.07], [8.21, 1.902, 18.702], [4.464, 4.885, 16.467], [1.117, 4.784, 13.614], [5.299, 3.095, 16.56], [1.911, 10.192, 14.384], [4.538, 7.864, 19.746], [6.955, 7.426, 14.754], [2.154, 4.032, 12.114], [3.225, 6.492, 14.833], [1.309, 8.221, 12.936], [4.574, 5.288, 19.527], [6.04, 9.668, 14.84], [2.803, 9.956, 11.598], [2.968, 9.177, 16.26], [6.974, 4.767, 20.259], [9.466, 2.146, 14.164], [4.847, 9.664, 16.536]]}, "structure_after_r2SCAN": {"cell_angstrom": [10.5, 10.5, 29.0], "elements": "O O O Si O Si Si Si Si O O O Si O O Si O O Si O Si O O Si O Si O Si O Si O O O O O Si O O Si O Si O O O O O O Si O O O O O O O Si O Si Si Si Si O Si O O O O O Si O O O O Hf O Hf Hf O O O O O O O O O Hf Hf O O O Hf O Hf O O O O Hf O Hf O O O Hf O Hf Hf O O O O Hf Hf Hf O Hf Hf O Hf O O O Hf Hf Hf O O O Hf O Hf O O O O O O O O Hf O O O O O Zr O Pb Zr O O Zr Pb O Zr Zr O O O O O O O O Zr", "tags": "1010011110010111110000110000100011111101010100100001000111101011010101002212212212222111212111222221221121112122122111121111221212211121211112221111111111111111111111", "positions_angstrom": [[2.797, 4.891, 10.218], [8.64, 5.703, 7.42], [2.482, 9.864, 8.893], [5.654, 4.928, 6.61], [6.681, 10.021, 8.72], [6.009, 0.954, 9.022], [4.284, 6.418, 16.189], [4.376, 5.924, 13.435], [1.591, 4.805, 9.175], [6.353, 4.644, 8.057], [8.553, 8.902, 7.302], [0.282, 9.986, 11.359], [1.719, 0.686, 8.401], [7.461, 0.298, 12.082], [6.399, 6.724, 11.094], [1.564, 9.011, 11.52], [4.724, 0.665, 10.007], [9.376, 1.803, 11.044], [2.967, 1.622, 5.832], [2.766, 3.223, 5.521], [8.082, 9.222, 8.799], [2.188, 3.916, 7.89], [8.011, 8.144, 9.929], [10.194, 0.601, 10.34], [8.873, 7.211, 5.273], [7.969, 4.474, 8.267], [9.904, 9.843, 5.261], [2.728, 4.519, 6.475], [9.298, 6.425, 11.045], [0.227, 0.651, 5.802], [0.451, 7.987, 6.643], [4.494, 1.259, 5.339], [9.257, 4.376, 12.419], [9.197, 10.323, 9.342], [8.352, 4.388, 9.814], [2.858, 8.334, 9.202], [1.007, 1.362, 9.68], [5.348, 9.11, 11.71], [8.563, 2.838, 5.879], [1.846, 2.305, 12.813], [8.208, 5.837, 5.85], [6.982, 1.887, 9.932], [2.876, 1.287, 7.426], [7.279, 2.695, 12.541], [8.455, 3.114, 7.493], [5.592, 3.574, 5.745], [5.913, 6.114, 13.818], [9.53, 8.482, 6.089], [0.432, 0.506, 7.418], [6.58, 5.996, 5.802], [1.726, 0.815, 5.14], [1.75, 7.932, 10.323], [4.114, 5.325, 6.736], [0.811, 6.047, 8.429], [7.326, 1.817, 5.464], [7.934, 7.291, 11.288], [4.744, 0.925, 12.713], [4.442, 10.45, 11.446], [5.038, 7.609, 11.15], [1.43, 6.865, 7.177], [7.786, 1.719, 11.336], [1.761, 5.754, 6.026], [9.476, 4.825, 10.901], [0.431, 4.324, 10.317], [8.563, 4.352, 5.194], [4.005, 6.876, 12.163], [5.712, 1.647, 7.578], [4.33, 7.927, 9.727], [5.797, 2.002, 6.007], [8.05, 7.783, 12.834], [2.737, 7.598, 7.807], [9.898, 2.016, 5.498], [8.812, 3.202, 21.839], [10.286, 10.201, 23.223], [2.04, 1.705, 15.703], [10.288, 3.201, 23.223], [2.449, 8.451, 22.12], [8.784, 0.42, 17.424], [1.082, 4.949, 23.591], [3.562, 6.701, 21.836], [6.954, 2.545, 15.013], [6.283, 6.703, 21.642], [9.141, 1.452, 23.652], [3.89, 4.951, 23.65], [8.81, 6.704, 21.84], [8.098, 5.57, 15.293], [6.026, 3.499, 19.551], [3.086, 1.464, 17.474], [1.081, 8.452, 23.594], [1.858, 10.381, 17.794], [6.282, 10.201, 21.642], [5.846, 9.814, 19.568], [6.69, 9.411, 17.805], [8.645, 8.836, 17.627], [1.035, 3.2, 21.635], [6.33, 1.451, 23.599], [3.564, 3.201, 21.835], [9.141, 8.453, 23.652], [5.036, 3.2, 23.226], [7.212, 1.565, 19.848], [7.699, 1.452, 22.127], [3.888, 1.452, 23.649], [10.036, 4.05, 15.606], [2.341, 8.388, 19.915], [7.7, 4.952, 22.126], [2.303, 1.464, 19.96], [6.744, 6.678, 19.494], [1.013, 10.288, 19.562], [1.033, 10.2, 21.636], [2.295, 4.99, 19.99], [1.033, 6.702, 21.637], [9.142, 4.954, 23.651], [0.932, 2.902, 14.53], [7.697, 8.453, 22.129], [2.451, 4.95, 22.12], [9.895, 3.871, 18.451], [3.392, 6.657, 19.462], [9.415, 5.359, 17.001], [8.109, 6.734, 18.023], [5.033, 10.201, 23.226], [10.467, 8.889, 18.502], [0.755, 8.899, 15.467], [0.385, 6.603, 16.967], [1.558, 8.371, 17.07], [2.45, 1.452, 22.12], [10.286, 6.702, 23.223], [10.3, 1.464, 19.572], [6.33, 4.951, 23.596], [2.095, 3.125, 17.848], [5.033, 6.7, 23.226], [6.285, 3.2, 21.642], [8.48, 3.671, 14.092], [3.218, 6.797, 17.432], [7.179, 3.398, 17.799], [3.888, 8.451, 23.648], [7.569, 8.528, 20.01], [1.081, 1.452, 23.591], [4.493, 10.522, 18.356], [5.538, 7.478, 16.223], [4.728, 2.704, 18.275], [1.118, 3.284, 19.453], [3.561, 10.202, 21.836], [8.81, 10.202, 21.839], [6.329, 8.451, 23.601], [8.587, 8.275, 15.814], [4.041, 4.401, 13.057], [6.472, 0.921, 13.671], [4.759, 1.282, 16.036], [10.666, 6.973, 14.064], [8.711, 1.997, 18.459], [4.835, 4.903, 16.359], [1.334, 4.749, 13.575], [5.657, 3.121, 16.443], [2.26, 10.238, 14.293], [5.041, 7.968, 19.561], [7.2, 7.396, 14.655], [2.358, 4.024, 12.065], [3.51, 6.463, 14.754], [1.493, 8.28, 12.924], [5.083, 5.374, 19.355], [6.334, 9.669, 14.734], [2.892, 9.988, 11.537], [3.338, 9.11, 16.118], [7.504, 4.884, 20.058], [9.696, 2.122, 14.063], [5.179, 9.674, 16.418]]}, "run_times": ["melt and quench of 2 cells with the learned potential PET-MAD, 64 runs (166 atoms): 2,293 to 5,320 s each on 4 vCPUs (AMD EPYC, Intel Xeon).", "r²SCAN relaxation, 128 runs (166 atoms): 128 to 1,080 s each on 16 vCPUs (AMD EPYC, Intel Xeon).", "HSE06 single point, 4 runs (166 atoms): 468 to 737 s each on 16 vCPUs (AMD EPYC, Intel Xeon)."]}